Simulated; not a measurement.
{"series": "Guests on Ge's site in GeTe (R3m)", "what_changes": "the guest", "about": "These values are gathered from the members' own records, and the series may have further members that aren't given here. A pair of members is compared in the methods that have both. The methods disagree on it if two put it in opposite orders, each by more than any stated margin, and it's otherwise too close to tell if one is within that margin. Signs are counted likewise. A percentage is null where the mean size is within the margin. Agreement between methods doesn't show that they're right.", "quantities": [{"quantity": "the donor level, at which it stops being positive, in eV below the conduction-band bottom", "methods_and_checks": ["Each member is one guest atom in a supercell at one k-point, corrected for the cell's size, and usually by a larger cell in r²SCAN, which in narrow gaps has four. With VASP its structures were searched for in PBEsol and relaxed in r²SCAN, with rVV10 where that is named. The hybrids HSE06 and DD-RSH-CAM, in our DFT code, start mainly from those and from each other's, and r²SCAN's levels are set against HSE06's band edges, so the three aren't independent. Spin–orbit coupling is left out. Where an element has several sites, members may be on different ones. A value that isn't settled is left out, and the members' own records have further doubts. On 104 measured levels r²SCAN was 14% of the gap off on average, which passed our mark. It missed on 3d metals on a site and in Ge. On 105 measured levels HSE06 was 13% of the gap off on average, which passed our mark. It missed on 3d metals on a site, on interstitials and in Ge. On 98 measured levels DD-RSH-CAM was 16% of the gap off on average, which passed our mark. It missed on 3d metals on a site, on interstitials, in Ge, on single acceptors, on interstitial hydrogen and on 3d metals. The tests of the method as it's run here weren't blind: the calculation, and our rules for which values count, were refined after results on those cases had been seen, though nothing was fitted to them. In earlier blind tests against measurement, all three passed our mark on hydrogen and missed it on single donors, and r²SCAN passed it on 3d metals and missed it on single acceptors. A level in the gap is never negative, so the tally of signs says nothing here."], "members": [{"member": "Li", "note": "None was found in each method."}, {"member": "Be", "note": "None was found in each method."}, {"member": "B", "r²SCAN+rVV10": 0.36, "HSE06": 0.26, "DD-RSH-CAM": 0.2}, {"member": "Na", "note": "None was found in each method."}, {"member": "Mg", "note": "None was found in each method."}, {"member": "Al", "r²SCAN+rVV10": 0.47, "HSE06": 0.44, "DD-RSH-CAM": 0.39}, {"member": "Si", "note": "None was found in each method."}, {"member": "K", "note": "None was found in each method."}, {"member": "Sc", "note": "A hydrogen-like model gives it in each method.", "r²SCAN+rVV10": 0.0, "HSE06": 0.0, "DD-RSH-CAM": 0.0}, {"member": "Ti", "r²SCAN+rVV10": 0.38, "HSE06": 0.52, "DD-RSH-CAM": 0.48}, {"member": "V", "note": "None was found in each method."}, {"member": "Cr", "note": "None was found in HSE06 and DD-RSH-CAM.", "r²SCAN+rVV10": 0.57}, {"member": "Mn", "note": "None was found in each method."}, {"member": "Fe", "note": "None was found in each method."}, {"member": "Co", "note": "None was found in each method."}, {"member": "Ni", "note": "None was found in DD-RSH-CAM. None is counted, though there may be one, in r²SCAN+rVV10 and HSE06."}, {"member": "Cu", "note": "None was found in each method."}, {"member": "Zn", "note": "None is counted, though there may be one, in each method."}, {"member": "Ga", "note": "It is (+1/−1) in HSE06. None was found in r²SCAN+rVV10 and DD-RSH-CAM.", "HSE06": 0.72}, {"member": "As", "note": "It isn't settled in HSE06 and DD-RSH-CAM.", "r²SCAN+rVV10": 0.1}, {"member": "Sr", "note": "None was found in each method."}, {"member": "Y", "note": "A hydrogen-like model gives it in each method.", "r²SCAN+rVV10": 0.0, "HSE06": 0.0, "DD-RSH-CAM": 0.0}, {"member": "Nb", "r²SCAN+rVV10": 0.5, "HSE06": 0.54, "DD-RSH-CAM": 0.45}, {"member": "Mo", "note": "A spread carrier makes it less sure in HSE06 and DD-RSH-CAM. It isn't settled in r²SCAN+rVV10.", "HSE06": 0.14, "DD-RSH-CAM": 0.12}, {"member": "Ru", "note": "None was found in DD-RSH-CAM. None is counted, though there may be one, in r²SCAN+rVV10 and HSE06."}, {"member": "Rh", "note": "It isn't settled in r²SCAN+rVV10 and HSE06.", "DD-RSH-CAM": 0.49}, {"member": "Ag", "note": "None was found in each method."}, {"member": "Cd", "note": "None was found in each method."}, {"member": "In", "note": "None is counted, though there may be one, in each method."}, {"member": "Sn", "note": "None was found in each method."}, {"member": "Sb", "note": "A hydrogen-like model gives it in each method.", "r²SCAN+rVV10": 0.0, "HSE06": 0.0, "DD-RSH-CAM": 0.0}, {"member": "Ba", "note": "None was found in each method."}, {"member": "La", "note": "A hydrogen-like model gives it in each method.", "r²SCAN+rVV10": 0.0, "HSE06": 0.0, "DD-RSH-CAM": 0.0}, {"member": "Gd", "note": "A hydrogen-like model gives it in each method. Its 4f electrons are held in the core.", "r²SCAN+rVV10": 0.0, "HSE06": 0.0, "DD-RSH-CAM": 0.0}, {"member": "Er", "note": "A hydrogen-like model gives it in each method. Its 4f electrons are held in the core.", "r²SCAN+rVV10": 0.0, "HSE06": 0.0, "DD-RSH-CAM": 0.0}, {"member": "Hf", "note": "A hydrogen-like model gives it in each method.", "r²SCAN+rVV10": 0.0, "HSE06": 0.0, "DD-RSH-CAM": 0.0}, {"member": "Ta", "r²SCAN+rVV10": 0.28, "HSE06": 0.23, "DD-RSH-CAM": 0.25}, {"member": "Re", "r²SCAN+rVV10": 0.36, "HSE06": 0.33, "DD-RSH-CAM": 0.22}, {"member": "Ir", "note": "It is (+1/−3) in each method.", "r²SCAN+rVV10": 0.39, "HSE06": 0.39, "DD-RSH-CAM": 0.31}, {"member": "Au", "note": "None was found in each method."}, {"member": "Pb", "note": "None was found in each method."}, {"member": "Bi", "note": "A hydrogen-like model gives it in each method.", "r²SCAN+rVV10": 0.0, "HSE06": 0.0, "DD-RSH-CAM": 0.0}], "agreement": {"margin": 0.05, "all methods": {"on_each_member's_sign": {"agree": 8, "disagree": 0, "too_close_to_tell": 8}, "on_each_pair's_order": {"agree": 80, "disagree": 1, "too_close_to_tell": 39}}, "HSE06 against r²SCAN+rVV10": {"on_each_member's_sign": {"agree": 7, "disagree": 0, "too_close_to_tell": 8}, "on_each_pair's_order": {"agree": 66, "disagree": 1, "too_close_to_tell": 38}, "mean_difference": -0.002, "mean_absolute_difference_as_percent_of_the_mean_size": 14.2, "mean_absolute_difference_in_changes_between_members_as_percent_of_their_mean_size": 21.0}, "DD-RSH-CAM against r²SCAN+rVV10": {"on_each_member's_sign": {"agree": 7, "disagree": 0, "too_close_to_tell": 8}, "on_each_pair's_order": {"agree": 66, "disagree": 1, "too_close_to_tell": 38}, "mean_difference": -0.0293, "mean_absolute_difference_as_percent_of_the_mean_size": 23.4, "mean_absolute_difference_in_changes_between_members_as_percent_of_their_mean_size": 30.2}}}, {"quantity": "the acceptor level, at which it turns negative, in eV above the valence-band top", "methods_and_checks": ["Each member is one guest atom in a supercell at one k-point, corrected for the cell's size, and usually by a larger cell in r²SCAN, which in narrow gaps has four. With VASP its structures were searched for in PBEsol and relaxed in r²SCAN, with rVV10 where that is named. The hybrids HSE06 and DD-RSH-CAM, in our DFT code, start mainly from those and from each other's, and r²SCAN's levels are set against HSE06's band edges, so the three aren't independent. Spin–orbit coupling is left out. Where an element has several sites, members may be on different ones. A value that isn't settled is left out, and the members' own records have further doubts. On 104 measured levels r²SCAN was 14% of the gap off on average, which passed our mark. It missed on 3d metals on a site and in Ge. On 105 measured levels HSE06 was 13% of the gap off on average, which passed our mark. It missed on 3d metals on a site, on interstitials and in Ge. On 98 measured levels DD-RSH-CAM was 16% of the gap off on average, which passed our mark. It missed on 3d metals on a site, on interstitials, in Ge, on single acceptors, on interstitial hydrogen and on 3d metals. The tests of the method as it's run here weren't blind: the calculation, and our rules for which values count, were refined after results on those cases had been seen, though nothing was fitted to them. In earlier blind tests against measurement, all three passed our mark on hydrogen and missed it on single donors, and r²SCAN passed it on 3d metals and missed it on single acceptors. A level in the gap is never negative, so the tally of signs says nothing here."], "members": [{"member": "Li", "note": "A hydrogen-like model gives it in each method.", "r²SCAN+rVV10": 0.0, "HSE06": 0.0, "DD-RSH-CAM": 0.0}, {"member": "Be", "note": "None was found in each method."}, {"member": "B", "r²SCAN+rVV10": 0.64, "HSE06": 0.67, "DD-RSH-CAM": 0.44}, {"member": "Na", "note": "A hydrogen-like model gives it in each method.", "r²SCAN+rVV10": 0.0, "HSE06": 0.0, "DD-RSH-CAM": 0.0}, {"member": "Mg", "note": "None was found in each method."}, {"member": "Al", "r²SCAN+rVV10": 0.41, "HSE06": 0.38, "DD-RSH-CAM": 0.23}, {"member": "Si", "note": "None was found in each method."}, {"member": "K", "note": "A hydrogen-like model gives it in each method.", "r²SCAN+rVV10": 0.0, "HSE06": 0.0, "DD-RSH-CAM": 0.0}, {"member": "Sc", "note": "None is counted, though there may be one, in each method."}, {"member": "Ti", "note": "None was found in each method."}, {"member": "V", "note": "None was found in each method."}, {"member": "Cr", "r²SCAN+rVV10": 0.4, "HSE06": 0.44, "DD-RSH-CAM": 0.45}, {"member": "Mn", "note": "None was found in each method."}, {"member": "Fe", "note": "None was found in DD-RSH-CAM.", "r²SCAN+rVV10": 0.52, "HSE06": 0.71}, {"member": "Co", "note": "None was found in DD-RSH-CAM.", "r²SCAN+rVV10": 0.08, "HSE06": 0.21}, {"member": "Ni", "note": "It is (0/−2) in r²SCAN+rVV10 and HSE06. None was found in DD-RSH-CAM.", "r²SCAN+rVV10": 0.2, "HSE06": 0.45}, {"member": "Cu", "note": "A hydrogen-like model gives it in each method.", "r²SCAN+rVV10": 0.0, "HSE06": 0.0, "DD-RSH-CAM": 0.0}, {"member": "Zn", "note": "None is counted, though there may be one, in each method."}, {"member": "Ga", "note": "It is (+1/−1) in HSE06. A hydrogen-like model gives it in r²SCAN+rVV10 and DD-RSH-CAM.", "r²SCAN+rVV10": 0.0, "HSE06": 0.0, "DD-RSH-CAM": 0.0}, {"member": "As", "note": "None is counted, though there may be one, in r²SCAN+rVV10. It isn't settled in HSE06 and DD-RSH-CAM."}, {"member": "Sr", "note": "None was found in each method."}, {"member": "Y", "note": "None is counted, though there may be one, in each method."}, {"member": "Nb", "note": "None was found in each method."}, {"member": "Mo", "note": "None is counted, though there may be one, in each method."}, {"member": "Ru", "note": "It is (0/−3) in each method.", "r²SCAN+rVV10": 0.41, "HSE06": 0.46, "DD-RSH-CAM": 0.38}, {"member": "Ag", "note": "A hydrogen-like model gives it in each method.", "r²SCAN+rVV10": 0.0, "HSE06": 0.0, "DD-RSH-CAM": 0.0}, {"member": "Cd", "note": "None was found in each method."}, {"member": "In", "note": "A spread carrier makes it less sure in HSE06 and DD-RSH-CAM.", "r²SCAN+rVV10": 0.09, "HSE06": 0.18, "DD-RSH-CAM": 0.08}, {"member": "Sn", "note": "None was found in each method."}, {"member": "Sb", "note": "None is counted, though there may be one, in each method."}, {"member": "Ba", "note": "None was found in each method."}, {"member": "La", "note": "None is counted, though there may be one, in each method."}, {"member": "Gd", "note": "None was found in each method. Its 4f electrons are held in the core."}, {"member": "Er", "note": "None is counted, though there may be one, in each method. Its 4f electrons are held in the core."}, {"member": "Hf", "note": "None is counted, though there may be one, in each method."}, {"member": "Ta", "note": "None is counted, though there may be one, in each method."}, {"member": "W", "note": "None is counted, though there may be one, in HSE06 and DD-RSH-CAM. It isn't settled in r²SCAN+rVV10."}, {"member": "Re", "r²SCAN+rVV10": 0.46, "HSE06": 0.54, "DD-RSH-CAM": 0.42}, {"member": "Ir", "note": "It is (+1/−3) in each method.", "r²SCAN+rVV10": 0.33, "HSE06": 0.33, "DD-RSH-CAM": 0.22}, {"member": "Au", "note": "A hydrogen-like model gives it in each method.", "r²SCAN+rVV10": 0.0, "HSE06": 0.0, "DD-RSH-CAM": 0.0}, {"member": "Pb", "note": "None was found in each method."}, {"member": "Bi", "note": "None is counted, though there may be one, in each method."}], "agreement": {"margin": 0.05, "all methods": {"on_each_member's_sign": {"agree": 10, "disagree": 0, "too_close_to_tell": 7}, "on_each_pair's_order": {"agree": 100, "disagree": 2, "too_close_to_tell": 34}}, "HSE06 against r²SCAN+rVV10": {"on_each_member's_sign": {"agree": 10, "disagree": 0, "too_close_to_tell": 7}, "on_each_pair's_order": {"agree": 103, "disagree": 2, "too_close_to_tell": 31}, "mean_difference": 0.0488, "mean_absolute_difference_as_percent_of_the_mean_size": 25.1, "mean_absolute_difference_in_changes_between_members_as_percent_of_their_mean_size": 31.3}, "DD-RSH-CAM against r²SCAN+rVV10": {"on_each_member's_sign": {"agree": 7, "disagree": 0, "too_close_to_tell": 7}, "on_each_pair's_order": {"agree": 61, "disagree": 0, "too_close_to_tell": 30}, "mean_difference": -0.0371, "mean_absolute_difference_as_percent_of_the_mean_size": 22.6, "mean_absolute_difference_in_changes_between_members_as_percent_of_their_mean_size": 29.0}}}, {"quantity": "formation energy from the elements at 0 K, with the Fermi level in mid-gap, in eV", "methods_and_checks": ["The guest comes from its element at 0 K, and any atom that it replaces returns to its own, so no compound limits their chemical potentials. The Fermi level is in the middle of HSE06's gap, and each method has its own lowest charge there. The elements have r²SCAN's structures and magnetic orders in each method, but for weak moments and moves worth under 0.05 eV, and any change that r²SCAN found in a larger supercell is added in each. Unless it's noted otherwise, the r²SCAN and rev-vdW-DF2 values are VASP's, shifted by our DFT code's difference from it on single points in r²SCAN. The HSE06 value comes from the same code and supercells as its levels, with no dispersion forces. The rev-vdW-DF2 value comes from single points in VASP on r²SCAN's structures and spins, at each charge within 0.5 eV of the lowest in r²SCAN. HSE06's and rev-vdW-DF2's formation energies haven't been checked against measurements."], "members": [{"member": "Li", "r²SCAN+rVV10": -1.96, "HSE06": -1.94, "rev-vdW-DF2": -1.58}, {"member": "Be", "r²SCAN+rVV10": 0.02, "HSE06": -0.02, "rev-vdW-DF2": 0.35}, {"member": "B", "r²SCAN+rVV10": 2.36, "HSE06": 2.41, "rev-vdW-DF2": 2.58}, {"member": "Na", "r²SCAN+rVV10": -1.88, "HSE06": -1.75, "rev-vdW-DF2": -1.35}, {"member": "Mg", "r²SCAN+rVV10": -1.6, "HSE06": -1.56, "rev-vdW-DF2": -1.23}, {"member": "Al", "note": "The charge in mid-gap is 0 in r²SCAN+rVV10, 0 in HSE06, −1 in rev-vdW-DF2.", "r²SCAN+rVV10": -0.17, "HSE06": -0.17, "rev-vdW-DF2": -0.06}, {"member": "Si", "r²SCAN+rVV10": 0.57, "HSE06": 0.59, "rev-vdW-DF2": 0.62}, {"member": "K", "r²SCAN+rVV10": -1.66, "HSE06": -1.42, "rev-vdW-DF2": -1.17}, {"member": "Sc", "note": "HSE06's value rests on elemental Sc, and a hybrid is poorly suited to a metal with partly filled d bands.", "r²SCAN+rVV10": -2.51, "HSE06": -2.54, "rev-vdW-DF2": -1.98}, {"member": "Ti", "note": "The charge in mid-gap is 0 in r²SCAN+rVV10, 0 in HSE06, +2 in rev-vdW-DF2. HSE06's value rests on elemental Ti, and a hybrid is poorly suited to a metal with partly filled d bands.", "r²SCAN+rVV10": -0.88, "HSE06": -1.26, "rev-vdW-DF2": -0.23}, {"member": "V", "note": "HSE06's value rests on elemental V, and a hybrid is poorly suited to a metal with partly filled d bands.", "r²SCAN+rVV10": -0.67, "HSE06": -1.51, "rev-vdW-DF2": 0.43}, {"member": "Cr", "note": "HSE06's value rests on elemental Cr, and a hybrid is poorly suited to a magnetic metal.", "r²SCAN+rVV10": -0.07, "HSE06": -0.5, "rev-vdW-DF2": 0.76}, {"member": "Mn", "note": "HSE06's value rests on elemental Mn, and a hybrid is poorly suited to a magnetic metal.", "r²SCAN+rVV10": -0.82, "HSE06": -1.52, "rev-vdW-DF2": 0.22}, {"member": "Fe", "note": "HSE06's value rests on elemental Fe, and a hybrid is poorly suited to a magnetic metal.", "r²SCAN+rVV10": 0.63, "HSE06": -0.23, "rev-vdW-DF2": 1.24}, {"member": "Co", "note": "The charge in mid-gap is −1 in r²SCAN+rVV10, −1 in HSE06, −2 in rev-vdW-DF2. HSE06's value rests on elemental Co, and a hybrid is poorly suited to a magnetic metal.", "r²SCAN+rVV10": 0.41, "HSE06": -0.43, "rev-vdW-DF2": 1.02}, {"member": "Ni", "note": "The charge in mid-gap is −2 in r²SCAN+rVV10, 0 in HSE06, −2 in rev-vdW-DF2. HSE06's value rests on elemental Ni, and a hybrid is poorly suited to a magnetic metal.", "r²SCAN+rVV10": 0.23, "HSE06": -0.14, "rev-vdW-DF2": 0.38}, {"member": "Cu", "r²SCAN+rVV10": -0.05, "HSE06": -0.39, "rev-vdW-DF2": 0.26}, {"member": "Zn", "r²SCAN+rVV10": -0.37, "HSE06": -0.49, "rev-vdW-DF2": -0.04}, {"member": "Ga", "r²SCAN+rVV10": -0.42, "HSE06": -0.46, "rev-vdW-DF2": -0.32}, {"member": "As", "r²SCAN+rVV10": 0.64, "rev-vdW-DF2": 0.71}, {"member": "Sr", "r²SCAN+rVV10": -2.95, "HSE06": -2.78, "rev-vdW-DF2": -2.4}, {"member": "Y", "note": "HSE06's value rests on elemental Y, and a hybrid is poorly suited to a metal with partly filled d bands.", "r²SCAN+rVV10": -2.95, "HSE06": -2.95, "rev-vdW-DF2": -2.34}, {"member": "Nb", "note": "The charge in mid-gap is 0 in r²SCAN+rVV10, 0 in HSE06, +1 in rev-vdW-DF2. HSE06's value rests on elemental Nb, and a hybrid is poorly suited to a metal with partly filled d bands.", "r²SCAN+rVV10": 0.36, "HSE06": 0.19, "rev-vdW-DF2": 1.18}, {"member": "Mo", "note": "HSE06's value rests on elemental Mo, and a hybrid is poorly suited to a metal with partly filled d bands.", "r²SCAN+rVV10": 1.14, "HSE06": 0.95, "rev-vdW-DF2": 1.89}, {"member": "Ru", "note": "HSE06's value rests on elemental Ru, and a hybrid is poorly suited to a metal with partly filled d bands.", "r²SCAN+rVV10": 0.96, "HSE06": 0.49, "rev-vdW-DF2": 1.36}, {"member": "Ag", "r²SCAN+rVV10": -0.29, "HSE06": -0.41, "rev-vdW-DF2": 0.02}, {"member": "Cd", "r²SCAN+rVV10": -0.6, "HSE06": -0.55, "rev-vdW-DF2": -0.19}, {"member": "In", "r²SCAN+rVV10": -0.47, "HSE06": -0.37, "rev-vdW-DF2": -0.18}, {"member": "Sn", "r²SCAN+rVV10": -0.34, "HSE06": -0.27, "rev-vdW-DF2": -0.18}, {"member": "Sb", "r²SCAN+rVV10": 0.36, "HSE06": 0.44, "rev-vdW-DF2": 0.56}, {"member": "Ba", "r²SCAN+rVV10": -2.71, "HSE06": -2.52, "rev-vdW-DF2": -2.12}, {"member": "La", "note": "HSE06's value rests on elemental La, and a hybrid is poorly suited to a metal with partly filled d bands.", "r²SCAN+rVV10": -2.96, "HSE06": -2.93, "rev-vdW-DF2": -2.31}, {"member": "Gd", "note": "The 4f electrons of Gd are held in the core, in the metal too, which may move all these values alike by some tenths of an eV. Its 4f electrons are held in the core.", "r²SCAN+rVV10": -2.9, "HSE06": -2.9, "rev-vdW-DF2": -2.25}, {"member": "Er", "note": "The 4f electrons of Er are held in the core, in the metal too, which may move all these values alike by some tenths of an eV. Its 4f electrons are held in the core.", "r²SCAN+rVV10": -2.81, "HSE06": -2.81, "rev-vdW-DF2": -2.19}, {"member": "Hf", "note": "HSE06's value rests on elemental Hf, and a hybrid is poorly suited to a metal with partly filled d bands.", "r²SCAN+rVV10": -0.92, "HSE06": -0.98, "rev-vdW-DF2": -0.48}, {"member": "Ta", "note": "The charge in mid-gap is +1 in r²SCAN+rVV10, +1 in HSE06, 0 in rev-vdW-DF2. HSE06's value rests on elemental Ta, and a hybrid is poorly suited to a metal with partly filled d bands.", "r²SCAN+rVV10": 1.2, "HSE06": 1.15, "rev-vdW-DF2": 1.89}, {"member": "W", "r²SCAN+rVV10": 2.34, "rev-vdW-DF2": 2.89}, {"member": "Re", "note": "The charge in mid-gap is 0 in r²SCAN+rVV10, +1 in HSE06, 0 in rev-vdW-DF2. HSE06's value rests on elemental Re, and a hybrid is poorly suited to a metal with partly filled d bands.", "r²SCAN+rVV10": 2.73, "HSE06": 2.52, "rev-vdW-DF2": 3.13}, {"member": "Ir", "note": "HSE06's value rests on elemental Ir, and a hybrid is poorly suited to a metal with partly filled d bands.", "r²SCAN+rVV10": 1.02, "HSE06": 0.67, "rev-vdW-DF2": 1.22}, {"member": "Au", "r²SCAN+rVV10": 0.12, "HSE06": -0.05, "rev-vdW-DF2": 0.36}, {"member": "Pb", "r²SCAN+rVV10": -0.56, "HSE06": -0.46, "rev-vdW-DF2": -0.17}, {"member": "Bi", "r²SCAN+rVV10": 0.15, "HSE06": 0.24, "rev-vdW-DF2": 0.41}], "agreement": {"margin": 0.1, "all methods": {"on_each_member's_sign": {"agree": 30, "disagree": 7, "too_close_to_tell": 5}, "on_each_pair's_order": {"agree": 716, "disagree": 60, "too_close_to_tell": 85}}, "rev-vdW-DF2 against r²SCAN+rVV10": {"on_each_member's_sign": {"agree": 34, "disagree": 2, "too_close_to_tell": 6}, "on_each_pair's_order": {"agree": 770, "disagree": 27, "too_close_to_tell": 64}, "mean_difference": 0.452, "mean_absolute_difference_as_percent_of_the_mean_size": 38.9, "mean_absolute_difference_in_changes_between_members_as_percent_of_their_mean_size": 17.0}, "HSE06 against r²SCAN+rVV10": {"on_each_member's_sign": {"agree": 33, "disagree": 3, "too_close_to_tell": 4}, "on_each_pair's_order": {"agree": 684, "disagree": 18, "too_close_to_tell": 78}, "mean_difference": -0.135, "mean_absolute_difference_as_percent_of_the_mean_size": 17.8, "mean_absolute_difference_in_changes_between_members_as_percent_of_their_mean_size": 18.6}}}, {"quantity": "its charge with the Fermi level in mid-gap", "methods_and_checks": ["Each member is one guest atom in a supercell at one k-point, corrected for the cell's size, and usually by a larger cell in r²SCAN, which in narrow gaps has four. With VASP its structures were searched for in PBEsol and relaxed in r²SCAN, with rVV10 where that is named. The hybrids HSE06 and DD-RSH-CAM, in our DFT code, start mainly from those and from each other's, and r²SCAN's levels are set against HSE06's band edges, so the three aren't independent. Spin–orbit coupling is left out. Where an element has several sites, members may be on different ones. A value that isn't settled is left out, and the members' own records have further doubts. On 104 measured levels r²SCAN was 14% of the gap off on average, which passed our mark. It missed on 3d metals on a site and in Ge. On 105 measured levels HSE06 was 13% of the gap off on average, which passed our mark. It missed on 3d metals on a site, on interstitials and in Ge. On 98 measured levels DD-RSH-CAM was 16% of the gap off on average, which passed our mark. It missed on 3d metals on a site, on interstitials, in Ge, on single acceptors, on interstitial hydrogen and on 3d metals. The tests of the method as it's run here weren't blind: the calculation, and our rules for which values count, were refined after results on those cases had been seen, though nothing was fitted to them. In earlier blind tests against measurement, all three passed our mark on hydrogen and missed it on single donors, and r²SCAN passed it on 3d metals and missed it on single acceptors. In the tallies, a charge of 0 or two equal charges count as too close to tell."], "members": [{"member": "Li", "r²SCAN+rVV10": -1.0, "HSE06": -1.0, "DD-RSH-CAM": -1.0}, {"member": "Be", "r²SCAN+rVV10": 0.0, "HSE06": 0.0, "DD-RSH-CAM": 0.0}, {"member": "B", "r²SCAN+rVV10": 1.0, "HSE06": 1.0, "DD-RSH-CAM": 1.0}, {"member": "Na", "r²SCAN+rVV10": -1.0, "HSE06": -1.0, "DD-RSH-CAM": -1.0}, {"member": "Mg", "r²SCAN+rVV10": 0.0, "HSE06": 0.0, "DD-RSH-CAM": 0.0}, {"member": "Al", "r²SCAN+rVV10": 0.0, "HSE06": 0.0, "DD-RSH-CAM": -1.0}, {"member": "Si", "r²SCAN+rVV10": 0.0, "HSE06": 0.0, "DD-RSH-CAM": 0.0}, {"member": "K", "r²SCAN+rVV10": -1.0, "HSE06": -1.0, "DD-RSH-CAM": -1.0}, {"member": "Sc", "r²SCAN+rVV10": 1.0, "HSE06": 1.0, "DD-RSH-CAM": 1.0}, {"member": "Ti", "r²SCAN+rVV10": 0.0, "HSE06": 0.0, "DD-RSH-CAM": 0.0}, {"member": "V", "r²SCAN+rVV10": 0.0, "HSE06": 0.0, "DD-RSH-CAM": 0.0}, {"member": "Cr", "r²SCAN+rVV10": 0.0, "HSE06": 0.0, "DD-RSH-CAM": 0.0}, {"member": "Mn", "r²SCAN+rVV10": 0.0, "HSE06": 0.0, "DD-RSH-CAM": 0.0}, {"member": "Fe", "r²SCAN+rVV10": 0.0, "HSE06": 0.0, "DD-RSH-CAM": 0.0}, {"member": "Co", "r²SCAN+rVV10": -1.0, "HSE06": -1.0, "DD-RSH-CAM": 0.0}, {"member": "Ni", "r²SCAN+rVV10": -2.0, "HSE06": 0.0, "DD-RSH-CAM": 0.0}, {"member": "Cu", "r²SCAN+rVV10": -1.0, "HSE06": -1.0, "DD-RSH-CAM": -1.0}, {"member": "Zn", "r²SCAN+rVV10": 0.0, "HSE06": 0.0, "DD-RSH-CAM": 0.0}, {"member": "Ga", "r²SCAN+rVV10": -1.0, "HSE06": -1.0, "DD-RSH-CAM": -1.0}, {"member": "As", "r²SCAN+rVV10": 1.0}, {"member": "Sr", "r²SCAN+rVV10": 0.0, "HSE06": 0.0, "DD-RSH-CAM": 0.0}, {"member": "Y", "r²SCAN+rVV10": 1.0, "HSE06": 1.0, "DD-RSH-CAM": 1.0}, {"member": "Nb", "r²SCAN+rVV10": 0.0, "HSE06": 0.0, "DD-RSH-CAM": 0.0}, {"member": "Mo", "r²SCAN+rVV10": 1.0, "HSE06": 1.0, "DD-RSH-CAM": 1.0}, {"member": "Ru", "r²SCAN+rVV10": 0.0, "HSE06": 0.0, "DD-RSH-CAM": 0.0}, {"member": "Ag", "r²SCAN+rVV10": -1.0, "HSE06": -1.0, "DD-RSH-CAM": -1.0}, {"member": "Cd", "r²SCAN+rVV10": 0.0, "HSE06": 0.0, "DD-RSH-CAM": 0.0}, {"member": "In", "r²SCAN+rVV10": -1.0, "HSE06": -1.0, "DD-RSH-CAM": -1.0}, {"member": "Sn", "r²SCAN+rVV10": 0.0, "HSE06": 0.0, "DD-RSH-CAM": 0.0}, {"member": "Sb", "r²SCAN+rVV10": 1.0, "HSE06": 1.0, "DD-RSH-CAM": 1.0}, {"member": "Ba", "r²SCAN+rVV10": 0.0, "HSE06": 0.0, "DD-RSH-CAM": 0.0}, {"member": "La", "r²SCAN+rVV10": 1.0, "HSE06": 1.0, "DD-RSH-CAM": 1.0}, {"member": "Gd", "note": "Its 4f electrons are held in the core.", "r²SCAN+rVV10": 1.0, "HSE06": 1.0, "DD-RSH-CAM": 1.0}, {"member": "Er", "note": "Its 4f electrons are held in the core.", "r²SCAN+rVV10": 1.0, "HSE06": 1.0, "DD-RSH-CAM": 1.0}, {"member": "Hf", "r²SCAN+rVV10": 2.0, "HSE06": 2.0, "DD-RSH-CAM": 2.0}, {"member": "Ta", "r²SCAN+rVV10": 1.0, "HSE06": 1.0, "DD-RSH-CAM": 1.0}, {"member": "W", "r²SCAN+rVV10": 1.0}, {"member": "Re", "r²SCAN+rVV10": 0.0, "HSE06": 1.0, "DD-RSH-CAM": 1.0}, {"member": "Ir", "r²SCAN+rVV10": -3.0, "HSE06": -3.0, "DD-RSH-CAM": -3.0}, {"member": "Au", "r²SCAN+rVV10": -1.0, "HSE06": -1.0, "DD-RSH-CAM": -1.0}, {"member": "Pb", "r²SCAN+rVV10": 0.0, "HSE06": 0.0, "DD-RSH-CAM": 0.0}, {"member": "Bi", "r²SCAN+rVV10": 1.0, "HSE06": 1.0, "DD-RSH-CAM": 1.0}], "agreement": {"all methods": {"on_each_member's_sign": {"agree": 20, "disagree": 0, "too_close_to_tell": 20}, "on_each_pair's_order": {"agree": 485, "disagree": 11, "too_close_to_tell": 284}}, "HSE06 against r²SCAN+rVV10": {"on_each_member's_sign": {"agree": 21, "disagree": 0, "too_close_to_tell": 19}, "on_each_pair's_order": {"agree": 510, "disagree": 9, "too_close_to_tell": 261}, "mean_difference": 0.075, "mean_absolute_difference_as_percent_of_the_mean_size": 11.5, "mean_absolute_difference_in_changes_between_members_as_percent_of_their_mean_size": 14.5}, "DD-RSH-CAM against r²SCAN+rVV10": {"on_each_member's_sign": {"agree": 20, "disagree": 0, "too_close_to_tell": 20}, "on_each_pair's_order": {"agree": 485, "disagree": 10, "too_close_to_tell": 285}, "mean_difference": 0.075, "mean_absolute_difference_as_percent_of_the_mean_size": 19.2, "mean_absolute_difference_in_changes_between_members_as_percent_of_their_mean_size": 23.9}}}, {"quantity": "the distance from the guest to its nearest atom at that charge, in Å", "methods_and_checks": ["It is VASP's, in the first supercell, after a search in PBEsol, and wasn't checked against measurement. Each functional relaxes from the last one's structure, and stops once it's predicted to gain under 8 meV more (16 in r²SCAN, after its first step), so distances may be a few hundredths of an Å off its own minimum, or still the last one's."], "members": [{"member": "Li", "r²SCAN+rVV10": 2.83}, {"member": "Be", "r²SCAN+rVV10": 2.39}, {"member": "B", "r²SCAN+rVV10": 2.2}, {"member": "Na", "r²SCAN+rVV10": 3.03}, {"member": "Mg", "r²SCAN+rVV10": 2.88}, {"member": "Al", "r²SCAN+rVV10": 2.79}, {"member": "Si", "r²SCAN+rVV10": 2.72}, {"member": "K", "r²SCAN+rVV10": 3.18}, {"member": "Sc", "r²SCAN+rVV10": 2.95}, {"member": "Ti", "r²SCAN+rVV10": 2.87}, {"member": "V", "r²SCAN+rVV10": 2.85}, {"member": "Cr", "r²SCAN+rVV10": 2.82}, {"member": "Mn", "r²SCAN+rVV10": 2.86}, {"member": "Fe", "r²SCAN+rVV10": 2.75}, {"member": "Co", "r²SCAN+rVV10": 2.64}, {"member": "Ni", "r²SCAN+rVV10": 2.4}, {"member": "Cu", "r²SCAN+rVV10": 2.51}, {"member": "Zn", "r²SCAN+rVV10": 2.64}, {"member": "Ga", "r²SCAN+rVV10": 2.93}, {"member": "As", "r²SCAN+rVV10": 2.7}, {"member": "Sr", "r²SCAN+rVV10": 3.15}, {"member": "Y", "r²SCAN+rVV10": 3.04}, {"member": "Nb", "r²SCAN+rVV10": 2.86}, {"member": "Mo", "r²SCAN+rVV10": 2.82}, {"member": "Ru", "r²SCAN+rVV10": 2.65}, {"member": "Ag", "r²SCAN+rVV10": 2.85}, {"member": "Cd", "r²SCAN+rVV10": 2.87}, {"member": "In", "r²SCAN+rVV10": 3.04}, {"member": "Sn", "r²SCAN+rVV10": 2.96}, {"member": "Sb", "r²SCAN+rVV10": 2.89}, {"member": "Ba", "r²SCAN+rVV10": 3.25}, {"member": "La", "r²SCAN+rVV10": 3.12}, {"member": "Gd", "note": "Its 4f electrons are held in the core.", "r²SCAN+rVV10": 3.05}, {"member": "Er", "note": "Its 4f electrons are held in the core.", "r²SCAN+rVV10": 3.02}, {"member": "Hf", "r²SCAN+rVV10": 2.91}, {"member": "Ta", "r²SCAN+rVV10": 2.71}, {"member": "W", "r²SCAN+rVV10": 2.79}, {"member": "Re", "r²SCAN+rVV10": 2.65}, {"member": "Ir", "r²SCAN+rVV10": 2.45}, {"member": "Au", "r²SCAN+rVV10": 2.78}, {"member": "Pb", "r²SCAN+rVV10": 3.03}, {"member": "Bi", "r²SCAN+rVV10": 2.96}]}]}